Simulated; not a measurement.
{"formula": "CaRuAl11", "space_group": "C2/m", "property": "electric field gradients and quadrupole couplings", "method": {"name": "r²SCAN", "program": "dft", "known_error": "In our tests on 74 crystals, 83 quadrupole couplings of various elements lay typically 10% from the measured ones, and within 25% four times in five, though small ones can be far off."}, "notes": ["The gradients are for atoms at rest. Vzz is the tensor's principal value of largest size. A coupling is the size of eQVzz/h, for the isotope's tabulated quadrupole moment Q (Stone, IAEA, INDC(NDS)-0833, 2021). A site's number counts its element's sites in the structure's order."], "caution": "Some of these results are doubtful; see the notes after them.", "values": {"sites": {"Ca": {"Vzz_1e21_V_per_m2": 0.83, "asymmetry": 0.62, "isotope": "43Ca", "quadrupole_coupling_size_MHz": 0.823, "highest_NQR_line_MHz": 0.169}, "Ru": {"Vzz_1e21_V_per_m2": 0.91, "asymmetry": 0.89, "isotope": "101Ru", "quadrupole_coupling_size_MHz": 10.1, "highest_NQR_line_MHz": 2.73}, "Al1": {"Vzz_1e21_V_per_m2": -2.54, "asymmetry": 0.44, "Vzz_axis": "along a (towards a neighbouring Ru)", "isotope": "27Al", "quadrupole_coupling_size_MHz": 9.02, "highest_NQR_line_MHz": 2.61}, "Al2": {"Vzz_1e21_V_per_m2": 1.05, "asymmetry": 0.49, "Vzz_axis": "at 77° to its shortest bond (to Al)", "isotope": "27Al", "quadrupole_coupling_size_MHz": 3.73, "highest_NQR_line_MHz": 1.07}, "Al3": {"Vzz_1e21_V_per_m2": 2.04, "asymmetry": 0.87, "Vzz_axis": "at 87° to its shortest bond (to Ru)", "isotope": "27Al", "quadrupole_coupling_size_MHz": 7.24, "highest_NQR_line_MHz": 1.96}, "Al4": {"Vzz_1e21_V_per_m2": -1.64, "asymmetry": 0.67, "Vzz_axis": "at 42° to its shortest bond (to Al)", "isotope": "27Al", "quadrupole_coupling_size_MHz": 5.8, "highest_NQR_line_MHz": 1.62}}}, "structure": {"cell": {"a": 5.233, "b": 12.739, "c": 7.02, "beta": 111.01}, "sites": [["Ca", "2a", 0, 0, 0], ["Ru", "2d", 0, 0.5, 0.5], ["Al", "2c", 0, 0, 0.5], ["Al", "4e", 0.25, 0.25, 0], ["Al", "8j", 0.1055, 0.3916, 0.2242], ["Al", "8j", 0.187, 0.1732, 0.3603]], "relaxed_in": "r²SCAN", "starting_structure": "a calculated one from the Alexandria database"}, "ground_state": {"method": "r²SCAN", "program": "dft", "energy_above_hull_meV_per_atom": 41, "magnetic_order": "none"}, "notes_on_the_results": {"notes": ["By Löwdin's projections, Al1's p orbital along the axis of Vzz holds 0.80 electrons, and the two across it 0.72 each on average; Al3's p orbital along the axis of Vzz holds 0.68 electrons, and the two across it 0.75 each on average; Al4's p orbital along the axis of Vzz holds 0.75 electrons, and the two across it 0.65 each on average. These counts move charge from anions to cations, so they compare only between sites with like neighbours, and to about 0.03 electron. In our tests an imbalance of under 0.2 electron followed the gradient poorly.", "At Ca and Ru, a coarser mesh of k-points may change the gradient by up to a quarter, or by 0.04 × 10²¹ V/m² where it is small.", "Where the asymmetry is near 1, Vzz's sign and axis say little."]}, "run_times": {"this_property": ["r²SCAN single point with electric field gradients, 2 runs (13 atoms): 10 s (450 k-points) and 13 s (900 k-points) on 16 vCPUs (AMD EPYC).", "r²SCAN single point (13 atoms, 450 k-points): 11 s on 16 vCPUs (AMD EPYC).", "Together these used 9.1 vCPU-minutes."]}}